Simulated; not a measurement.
{"stack_from_the_bottom_up": "Cu(111) | Pd2Al3(11-20)", "subject": "The electrical resistance and the adhesion of a clean, sharp join of two conductors, as at the floor of a via in a chip's wiring.", "series": ["Sharp joins with Cu(111) (what changes is the other conductor, and with it the match of the lattices)", "Sharp joins with Pd2Al3(11-20) (what changes is the other conductor, and with it the match of the lattices)"], "method": {"structure": "Plane-wave PAW r²SCAN in our DFT code, at 0 K, with a smooth cutoff centred on 450 eV and no spin–orbit coupling. The slab has 175 atoms and 112 Å², with vacuum beyond it and a dipole correction. Its crystals share one plane lattice, at which each bulk was relaxed along the normal. Each lead's outer planes keep that bulk's spacing, and the upper ones move as one block. The rest was relaxed with 8 k-points in the plane and 0.2 eV of Gaussian smearing, without spin.", "search": "The learned potentials PET-MAD-XS and PET-MAD proposed forms, in 360 relaxations and short anneals. Those varied each crystal's translation and twin, and the number of each lead's atoms at its face (by whole formula units), which come from or go to its bulk. 2 of 2 independent searches ended within 0.01 J/m² of PET-MAD's lowest. r²SCAN relaxed 7 forms, and the lowest that kept both leads' crystals whole is given. The faces, their terminations and orientation, and the repeat were chosen, and not searched. The interfaces were kept sharp, so mixing and reaction weren't tried.", "resistance": "Landauer transmission at zero bias between two semi-infinite perfect crystals, from plane-wave PAW DFT in our DFT code, in r²SCAN, PBEsol and LAK (the meta-GGA of Lebeda, Aschebrock and Kümmel), all on one structure. The junction's potential comes from a slab of 350 atoms, with about 15 Å or more of each crystal, k-points that span 38 Å or more, a Gaussian smearing of 0.1 eV and no search for lower electronic states. Each crystal's potential comes from a bulk run of its own. The plane waves fade out smoothly around 450 eV in r²SCAN, 360 eV in PBEsol and 570 eV in LAK. The conductance per area, G, is averaged over the electrons' energies at 300 K, with the atoms at rest, and is summed over 50 inequivalent k-points in r²SCAN, on a fixed mesh of 12×8. With G₁ and G₂ the perfect crystals' ballistic conductances, the specific resistance is 1/G − (1/G₁ + 1/G₂)/2, a formula that takes the arriving electrons' directions to be randomised. 1 fΩ m² is 10⁻¹⁵ Ω m².", "adhesion": "The work of adhesion parts two materials. A bare lead is left with a perfect, pure face, for which any atoms come from or go to its bulk. Each half keeps the stack's plane lattice, and was shaken and relaxed by r²SCAN, with no search for reconstructions. The energies are single points with 16 k-points and 0.15 eV of smearing, extrapolated to none, each with a search for lower electronic states, which tries other magnetic orders in r²SCAN only. PBEsol and RPBE use r²SCAN's structures, scaled evenly to their own mean volume of the two leads."}, "checks_and_errors": {"resistance": "This method missed its lab check. On sharp joins of 27 pairs of elemental metals, the main method differed from the resistances measured in cold, mostly sputtered multilayers by a factor of 1.8 on average, with 16 too high, and several off by over threefold. A magnet counted by a quarter of the sum of its two spins' resistances. Without the 4 pairs that mix most in those samples the mean factor was 1.6. Where two pairs' measurements differ by over 75%, it ordered them rightly 83% of the time. Through a layer of h-BN it was many orders of magnitude under the one measurement, whose transferred sheet may not have been in clean contact. We found no usable measurement for a conducting liner, a residue or a compound's join. As a second code, SIESTA with TBtrans repeated 88 of our smaller junctions in PBEsol, on the same structures and by the same formula. Of those, 53 had a liner or residue, and 81 were drawn at random. It gave no result on 2 more. It hadn't finished 2 more. Our DFT code's whole resistance differed from SIESTA's by a median 1.9%, and by at most 17%.", "adhesion": "Works of adhesion missed our lab check, on 12 similar pairs, nearly all with Cu. Clean cells at 0 K differed from the measurements, most of which were made hot, by 99% of their size on average (10 too high).", "our_tests_of_these_stacks": "In 12 stacks, longer leads with refined k-points moved the resistance by under 4%, but by 9% through graphene. In eight, denser k-points moved the work by under 1%. Relaxing 4 Å more of each lead moved the work by up to 3%, and the resistance by up to 4% in six joins and by 5, 9 and 21% through three crystalline films. In 12 joins drawn at random, a search of twice the effort from another seed found a form over 0.01 J/m² lower once, by 0.02 J/m². Another orientation can change both values far more. ", "limits": "A real join is often rough, mixed or contaminated. A small repeat has no widely spaced misfit dislocations, and fixes the crystals' orientation and strain."}, "layers_in_r²SCAN": {"lower Cu": {"crystal": "fcc", "surface_cells": 20, "principal_strains_in_the_plane_percent": [1.1, 0.0], "strain_along_the_normal_percent": -0.4}, "upper Pd2Al3": {"crystal": "D513", "surface_cells": 3, "principal_strains_in_the_plane_percent": [0.0, -1.0], "strain_along_the_normal_percent": 0.4, "least_angle_between_its_closest_rows_and_those_of_the_crystal_below_deg": 13}, "atoms_added_to_the_lower_and_the_upper_lead's_perfect_face": [0, 0]}, "resistance": {"by_method": {"r²SCAN": {"specific_resistance_fOhm_m2": 0.686, "conductance_per_fOhm_m2": 0.4871, "perfect_crystal's_ballistic_conductance_per_fOhm_m2": {"lower Cu": 1.11, "upper Pd2Al3": 0.546}, "percent_of_channels_reflected": {"lower Cu": 56.1, "upper Pd2Al3": 10.8}, "percent_that_must_reflect_for_want_of_a_channel_at_the_same_wavevector_of_this_cell": {"lower Cu": 51.0, "upper Pd2Al3": 0.0}, "change_in_the_resistance_on_every_other_k_point_percent": -3.9}, "PBEsol": {"specific_resistance_fOhm_m2": 0.663, "conductance_per_fOhm_m2": 0.4989, "perfect_crystal's_ballistic_conductance_per_fOhm_m2": {"lower Cu": 1.11, "upper Pd2Al3": 0.562}, "percent_of_channels_reflected": {"lower Cu": 54.9, "upper Pd2Al3": 11.2}, "percent_that_must_reflect_for_want_of_a_channel_at_the_same_wavevector_of_this_cell": {"lower Cu": 49.0, "upper Pd2Al3": 0.0}, "change_in_the_resistance_on_every_other_k_point_percent": -3.7}, "LAK": {"specific_resistance_fOhm_m2": 0.698, "conductance_per_fOhm_m2": 0.4802, "perfect_crystal's_ballistic_conductance_per_fOhm_m2": {"lower Cu": 1.11, "upper Pd2Al3": 0.536}, "percent_of_channels_reflected": {"lower Cu": 56.7, "upper Pd2Al3": 10.4}, "percent_that_must_reflect_for_want_of_a_channel_at_the_same_wavevector_of_this_cell": {"lower Cu": 52.0, "upper Pd2Al3": 0.0}, "change_in_the_resistance_on_every_other_k_point_percent": -3.7}}, "range_across_methods_as_percent_of_their_mean": 5.2, "what_it_adds_to_a_via_of_10_by_10_nm_in_r²SCAN_ohm": 6.86, "specific_resistance_if_the_join_scattered_every_electron_at_random_from_r²SCAN's_leads_fOhm_m2": 1.37}, "adhesion": {"lower Cu | upper Pd2Al3": {"work_of_adhesion_J_m2": {"r²SCAN": 2.47, "PBEsol": 2.62, "RPBE": 1.84}, "work_functions_of_the_parted_faces_in_r²SCAN_eV": {"lower half": 4.83, "upper half": 4.8}}}, "bonds_and_charges_in_r²SCAN": {"lower Cu | upper Pd2Al3": {"spacing_of_the_two_first_layers_A": 2.2, "their_ranges_of_heights_A": [0.26, 0.19], "pairs_of_the_two_materials": {"Cu-Al": {"shortest_A": 2.4, "within_3.04_A": {"per_nm2": 21.4, "mean_A": 2.63}}, "Cu-Pd": {"shortest_A": 2.52, "within_3.25_A": {"per_nm2": 17.0, "mean_A": 2.76}}}, "atoms_at_the_interface": {"lower Cu": {"Cu": {"atoms": 20, "mean_bader_charge_e": -0.17}}, "upper Pd2Al3": {"Al": {"atoms": 9, "mean_bader_charge_e": 1.7}, "Pd": {"atoms": 6, "mean_bader_charge_e": -2.07}}}}, "the leads' deeper relaxed planes": {"lower Cu": {"Cu": {"atoms": 40, "mean_bader_charge_e": 0.0}}, "upper Pd2Al3": {"Al": {"atoms": 18, "mean_bader_charge_e": 1.85}, "Pd": {"atoms": 12, "mean_bader_charge_e": -2.73}}}, "net_bader_charge_e_per_nm2": {"lower Cu": -3.0, "upper Pd2Al3": 3.0}}, "structure": {"about": "The relaxed slab. Its first 40 atoms and its next 30 are perfect crystal, which the lower and the upper lead continue.", "cell_A": [[8.852, 0.0, 0.0], [0.0036, 12.645, 0.0], [0.0, 0.0, 33.0]], "atoms_A": [["Cu", 3.004, 5.058, 8.557], ["Cu", 5.217, 6.322, 8.557], ["Cu", 7.43, 7.587, 8.557], ["Cu", 0.792, 8.851, 8.557], ["Cu", 3.005, 10.116, 8.557], ["Cu", 5.219, 11.38, 8.557], ["Cu", 7.428, 0.0, 8.557], ["Cu", 0.79, 1.264, 8.557], ["Cu", 3.003, 2.529, 8.557], ["Cu", 5.216, 3.793, 8.557], ["Cu", 7.43, 5.058, 8.557], ["Cu", 0.791, 6.322, 8.557], ["Cu", 3.004, 7.587, 8.557], ["Cu", 5.218, 8.851, 8.557], ["Cu", 7.431, 10.116, 8.557], ["Cu", 0.793, 11.38, 8.557], ["Cu", 3.002, 0.0, 8.557], ["Cu", 5.216, 1.264, 8.557], ["Cu", 7.429, 2.529, 8.557], ["Cu", 0.79, 3.793, 8.557], ["Cu", 3.755, 6.322, 6.5], ["Cu", 5.968, 7.587, 6.5], ["Cu", 8.181, 8.851, 6.5], ["Cu", 1.543, 10.116, 6.5], ["Cu", 3.756, 11.38, 6.5], ["Cu", 5.966, 0.0, 6.5], ["Cu", 8.179, 1.264, 6.5], ["Cu", 1.541, 2.529, 6.5], ["Cu", 3.754, 3.793, 6.5], ["Cu", 5.967, 5.058, 6.5], ["Cu", 8.181, 6.322, 6.5], ["Cu", 1.542, 7.587, 6.5], ["Cu", 3.755, 8.851, 6.5], ["Cu", 5.969, 10.116, 6.5], ["Cu", 8.182, 11.38, 6.5], ["Cu", 1.54, 0.0, 6.5], ["Cu", 3.753, 1.264, 6.5], ["Cu", 5.967, 2.529, 6.5], ["Cu", 8.18, 3.793, 6.5], ["Cu", 1.541, 5.058, 6.5], ["Al", 3.361, 2.242, 23.25], ["Al", 6.314, 10.672, 23.25], ["Al", 0.412, 6.457, 23.25], ["Al", 8.35, 3.565, 23.25], ["Al", 2.451, 11.995, 23.25], ["Al", 5.4, 7.78, 23.25], ["Al", 7.224, 0.92, 23.25], ["Al", 1.325, 9.35, 23.25], ["Al", 4.275, 5.135, 23.25], ["Pd", 0.927, 1.496, 23.25], ["Pd", 3.88, 9.926, 23.25], ["Pd", 6.83, 5.711, 23.25], ["Pd", 5.795, 2.988, 23.25], ["Pd", 8.748, 11.418, 23.25], ["Pd", 2.845, 7.203, 23.25], ["Al", 0.41, 0.135, 25.367], ["Al", 3.363, 8.565, 25.367], ["Al", 6.312, 4.35, 25.367], ["Al", 5.399, 1.457, 25.367], ["Al", 8.352, 9.887, 25.367], ["Al", 2.449, 5.672, 25.367], ["Al", 4.276, 11.457, 25.367], ["Al", 7.226, 7.242, 25.367], ["Al", 1.323, 3.027, 25.367], ["Pd", 6.832, 12.034, 25.367], ["Pd", 0.929, 7.819, 25.367], ["Pd", 3.878, 3.604, 25.367], ["Pd", 2.843, 0.88, 25.367], ["Pd", 5.797, 9.31, 25.367], ["Pd", 8.746, 5.095, 25.367], ["Cu", 0.821, 1.329, 14.78], ["Cu", 3.0, 2.465, 14.719], ["Cu", 5.221, 3.717, 14.7], ["Cu", 7.347, 5.151, 14.725], ["Cu", 0.721, 6.338, 14.723], ["Cu", 2.889, 7.482, 14.764], ["Cu", 5.068, 8.753, 14.645], ["Cu", 7.353, 10.181, 14.703], ["Cu", 0.742, 11.41, 14.802], ["Cu", 3.002, 12.513, 14.672], ["Cu", 5.202, 1.19, 14.668], ["Cu", 7.414, 2.595, 14.902], ["Cu", 0.733, 3.837, 14.687], ["Cu", 3.015, 4.968, 14.681], ["Cu", 5.162, 6.279, 14.91], ["Cu", 7.361, 7.679, 14.673], ["Cu", 0.727, 8.942, 14.687], ["Cu", 2.97, 10.059, 14.815], ["Cu", 5.23, 11.322, 14.694], ["Cu", 7.476, 0.115, 14.671], ["Cu", 1.523, 2.547, 12.67], ["Cu", 3.734, 3.759, 12.646], ["Cu", 5.92, 5.053, 12.679], ["Cu", 8.141, 6.333, 12.656], ["Cu", 1.489, 7.598, 12.67], ["Cu", 3.677, 8.827, 12.646], ["Cu", 5.931, 10.07, 12.637], ["Cu", 8.162, 11.389, 12.662], ["Cu", 1.504, 0.013, 12.68], ["Cu", 3.729, 1.233, 12.648], ["Cu", 5.964, 2.504, 12.671], ["Cu", 8.132, 3.809, 12.686], ["Cu", 1.513, 5.075, 12.658], ["Cu", 3.726, 6.312, 12.696], ["Cu", 5.915, 7.547, 12.658], ["Cu", 8.143, 8.869, 12.635], ["Cu", 1.515, 10.145, 12.684], ["Cu", 3.737, 11.34, 12.656], ["Cu", 5.959, 12.608, 12.645], ["Cu", 8.176, 1.309, 12.679], ["Cu", 2.259, 3.797, 10.602], ["Cu", 4.466, 5.056, 10.615], ["Cu", 6.68, 6.312, 10.603], ["Cu", 0.044, 7.586, 10.6], ["Cu", 2.244, 8.858, 10.607], ["Cu", 4.466, 10.104, 10.597], ["Cu", 6.69, 11.365, 10.601], ["Cu", 0.043, 0.009, 10.614], ["Cu", 2.256, 1.269, 10.61], ["Cu", 4.477, 2.518, 10.603], ["Cu", 6.682, 3.79, 10.615], ["Cu", 0.045, 5.058, 10.611], ["Cu", 2.26, 6.329, 10.611], ["Cu", 4.466, 7.579, 10.608], ["Cu", 6.681, 8.833, 10.594], ["Cu", 0.05, 10.122, 10.601], ["Cu", 2.261, 11.388, 10.613], ["Cu", 4.473, -0.012, 10.599], ["Cu", 6.69, 1.257, 10.61], ["Cu", 0.047, 2.541, 10.612], ["Al", 3.456, 8.558, 16.865], ["Al", 6.311, 4.34, 16.858], ["Al", 0.294, 0.174, 16.871], ["Al", 8.459, 9.921, 16.891], ["Al", 2.441, 5.731, 16.92], ["Al", 5.363, 1.479, 17.049], ["Al", 7.256, 7.177, 17.021], ["Al", 1.33, 2.977, 16.911], ["Al", 4.161, 11.417, 16.897], ["Pd", 0.966, 7.808, 16.956], ["Pd", 3.862, 3.665, 16.95], ["Pd", 6.723, 12.014, 16.955], ["Pd", 5.91, 9.29, 16.954], ["Pd", 8.76, 5.03, 16.946], ["Pd", 2.801, 0.9, 16.959], ["Al", 0.432, 6.429, 19.013], ["Al", 3.336, 2.275, 19.017], ["Al", 6.316, 10.661, 19.026], ["Al", 5.418, 7.791, 19.027], ["Al", 8.354, 3.56, 19.027], ["Al", 2.449, 12.01, 19.017], ["Al", 4.27, 5.135, 19.026], ["Al", 7.207, 0.897, 19.033], ["Al", 1.325, 9.334, 19.018], ["Pd", 6.824, 5.693, 19.038], ["Pd", 0.9, 1.491, 19.035], ["Pd", 3.873, 9.927, 19.008], ["Pd", 2.872, 7.209, 19.032], ["Pd", 5.8, 2.995, 19.038], ["Pd", 8.756, 11.413, 19.009], ["Al", 6.313, 4.347, 21.153], ["Al", 0.408, 0.129, 21.141], ["Al", 3.364, 8.567, 21.141], ["Al", 2.451, 5.674, 21.137], ["Al", 5.391, 1.453, 21.136], ["Al", 8.352, 9.885, 21.128], ["Al", 1.322, 3.025, 21.139], ["Al", 4.276, 11.457, 21.126], ["Al", 7.232, 7.241, 21.134], ["Pd", 3.872, 3.607, 21.145], ["Pd", 6.83, 12.034, 21.143], ["Pd", 0.927, 7.822, 21.136], ["Pd", 8.754, 5.091, 21.144], ["Pd", 2.844, 0.875, 21.136], ["Pd", 5.798, 9.306, 21.143]]}, "run_times": ["r²SCAN relaxation of a bulk crystal, in our DFT code (1 atoms): 5 s on 8 vCPUs (AMD EPYC).", "r²SCAN relaxation of a bulk crystal, in our DFT code (5 atoms): 33 s on 16 vCPUs (Intel Xeon).", "r²SCAN relaxation of the bulk crystals on their common plane lattice, in our DFT code (5 atoms): 76 s on 16 vCPUs (AMD EPYC).", "search for the stack's forms with the learned potentials PET-MAD-XS and PET-MAD, 2 runs (175 atoms): 644 to 831 s each on 16 vCPUs (AMD EPYC, Intel Xeon).", "r²SCAN relaxation of the stack, in our DFT code, 7 runs (173 to 180 atoms): 135 to 1,032 s each on 32 vCPUs (AMD EPYC, Intel Xeon).", "r²SCAN single point of a strained bulk crystal, in our DFT code, 2 runs (1 to 5 atoms): 68 to 354 s each on 16 vCPUs (Intel Xeon).", "r²SCAN single point, in our DFT code (175 atoms): 70 s on one H100.", "r²SCAN relaxation of one of the parted halves, in our DFT code, 2 runs (75 to 100 atoms): 57 to 189 s each on 16 vCPUs (AMD EPYC, Intel Xeon).", "r²SCAN single point, in our DFT code, 2 runs (75 to 100 atoms): 572 to 2,680 s each on 16 vCPUs (AMD EPYC, Intel Xeon).", "PBEsol relaxation of a bulk crystal, in our DFT code (1 atoms): 5 s on 8 vCPUs (AMD EPYC).", "PBEsol relaxation of a bulk crystal, in our DFT code (5 atoms): 59 s on 16 vCPUs (Intel Xeon).", "PBEsol single point, in our DFT code, 2 runs (75 to 100 atoms): 220 to 706 s each on 16 vCPUs (AMD EPYC, Intel Xeon 6975P-C).", "RPBE relaxation of a bulk crystal, in our DFT code (1 atoms): 5 s on 8 vCPUs (AMD EPYC).", "RPBE relaxation of a bulk crystal, in our DFT code (5 atoms): 68 s on 16 vCPUs (Intel Xeon).", "RPBE single point, in our DFT code, 2 runs (75 to 100 atoms): 204 to 683 s each on 16 vCPUs (AMD EPYC, Intel Xeon 6975P-C).", "PBEsol single point, in our DFT code (175 atoms): 562 s on 32 vCPUs (AMD EPYC).", "RPBE single point, in our DFT code (175 atoms): 589 s on 32 vCPUs (Intel Xeon).", "r²SCAN transmission in our DFT code (350 atoms): 172 s on one H100.", "PBEsol transmission in our DFT code (350 atoms): 158 s on one H100.", "LAK transmission in our DFT code (350 atoms): 259 s on one H100."]}